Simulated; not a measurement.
{"formula": "LaCoC2", "space_group": "Cc", "property": "surface energy and work function", "of": {"face": "(1 1 0)", "terminations": ["half a plane of La, with Co at 1.12 Å beneath it as cut", "half a plane of La, with La at 0.57 Å and C at 0.88 Å beneath it as cut"]}, "method": {"name": "r²SCAN on a slab", "program": "dft", "known_error": "In our r²SCAN tests, work functions were 0.2 eV too low on average and up to 0.7 (37 faces of 16 crystals), and five elements' mean surface energies within 21% of measurement; compounds' are untested."}, "notes": ["The slab has no spin, so any moment that Co would take up at the face is left out.", "The surface stress is rough: in our test on one face of a metal, it went from 0.8 to 1.9 N/m with the mesh and the thickness.", "The cut leaves half of one plane on each side, and a face that ends in a whole plane can have very different values.", "The cut breaks 24.8 La–C (2.74 to 2.82 Å), 21.2 La–Co (3.04 to 3.08 Å), 3.5 Co–C (2.02 Å) and 3.5 La–La (3.79 Å) bonds per nm², for the two new faces together.", "The slab's two sides differ, so its energy and stress are their means, and any pair of numbers is in the order of the terminations.", "The slab is bare and stoichiometric. A learned potential (PET-OMat) chose its cut and starting positions, from which r²SCAN relaxed it, with its middle held. A reconstruction may have been missed, and no other thickness was tried."], "caution": "The crystal's structure or ground state is in some doubt; see the notes after the results.", "structure": {"cell": {"a": 5.464, "b": 5.465, "c": 7.403, "beta": 102.31}, "sites": [["La", "4a", 0, 0.075, 0], ["Co", "4a", 0.0582, 0.4271, 0.6934], ["C", "4a", 0.332, 0.1773, 0.7717], ["C", "4a", 0.4836, 0.0765, 0.9238]], "relaxed_in": "r²SCAN", "starting_structure": "a calculated one from the Materials Project", "slab": {"atoms": 48, "thickness_A": 11.5, "surface_cell": {"a": 7.4, "b": 7.73, "gamma": 81.3}}}, "values": {"mean_surface_energy_J_per_m2": 1.74, "work_function_eV": [2.42, 2.52], "mean_tensile_surface_stress_averaged_over_directions_N_per_m": 1.2, "outer_atoms_move_out_from_slab_middle_A": [{"La": -0.26}, {"La": -0.15}]}, "ground_state": {"method": "r²SCAN", "program": "dft", "energy_above_hull_meV_per_atom": 0, "magnetic_order": "none"}, "notes_on_the_results": {"notes": ["Another cut of this face gives 1.73 J/m², as the mean of its two sides.", "The remaining notes are on the crystal's structure and ground state.", "The ground state's bands, in r²SCAN, touch or overlap only slightly, and that functional can close a real gap."]}, "run_times": {"this_property": ["The learned potential PET-OMat, first guess at the structure, which DFT may not use (8 atoms): 7 s on 4 vCPUs (AMD EPYC).", "The learned potential PET-OMat, screening and relaxations of candidate slabs, 4 runs (at most 112 atoms): from 47 s (1 face) to 3.6 min (13 faces) on 16 vCPUs, summing to 6.4 min.", "r²SCAN relaxation in a fixed cell, 5 runs (cell with vacuum): from 80 s (16 atoms, 100 k-points, 9 steps) to 3.7 min (48 atoms, 25 k-points, 6 steps) on 16 vCPUs (AMD EPYC), summing to 11 min.", "r²SCAN single point, 10 runs: from 26 s (8 atoms, 1,764 k-points) to 2.9 min (48 atoms, 56 k-points, cell with vacuum) on 16 vCPUs (AMD EPYC), summing to 13 min.", "r²SCAN single point with band energies (32 atoms, 80 k-points, bands at 29 k-points, cell with vacuum): 2.2 min on 16 vCPUs (AMD EPYC).", "Together these used 8.8 vCPU-hours.", "These runs were for 5 cuts of its faces together."]}}